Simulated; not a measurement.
{"formula": "GdScO3", "space_group": "Pnma", "property": "the band gap in LAK, TASK, mTASK or HLE17, semilocal stand-ins for a hybrid", "method": {"name": "a meta-GGA made for gaps, starting from the crystal as relaxed in r²SCAN", "program": "VASP 6.6.1", "settings": {"functional": "LAK"}, "run_in": "LAK", "in_general": "Each meta-GGA is self-consistent on the ground state's structure and magnetic order, without spin–orbit coupling. In our tests against measured gaps, mean errors for s–p semiconductors and wide-gap insulators were: TASK +0.1 and −0.5 eV, mTASK +0.4 and +0.5, LAK −0.2 and −2.4, HLE17 −0.3 and −1.7, and r²SCAN −0.6 and −2.5. All were low for oxides with empty d shells, and TASK averaged −0.7 in oxides and fluorides. VASP gives the levels, and our own scripts find the band edges. Any check in GPAW calls Libxc through a wrapper of our own for LAK and HLE17, and makes some of its PAW files afresh.", "caveats": ["In an insulator, potentials of this kind put the f levels of Gd too near the Fermi level. So a real gap that involves them usually comes out too small, and is often missing where the shell holds electrons."]}, "notes": ["In an insulator, potentials of this kind put the f levels of Gd too near the Fermi level. So a real gap that involves them usually comes out too small, and is often missing where the shell holds electrons."], "values": {"band_gap_in_LAK_in_eV": 4.99, "excess_of_the_least_direct_gap_over_the_band_gap_in_LAK_in_eV": 0}, "structure": {"cell": {"a": 5.75, "b": 7.944, "c": 5.479}, "sites": [["Gd", "4c", 0.0609, 0.25, 0.4819], ["Sc", "4a", 0, 0, 0], ["O", "4c", 0.4498, 0.25, 0.6221], ["O", "8d", 0.1953, 0.5638, 0.6929]], "relaxed_in": "r²SCAN", "starting_structure": "a measured one from the Crystallography Open Database"}, "notes_on_the_results": {"notes": ["Band gap in LAK, by VASP, on the structure and in the magnetic order that r²SCAN gave: 4.99 eV, direct, at Γ.", "Band gap in r²SCAN itself, by our DFT code in the ground state: 4.62 eV, direct, at Γ.", "Moments within atomic spheres in LAK: Gd 6.90 μB (r²SCAN has 6.85)."]}, "run_times": {"this_calculation": ["VASP, LAK ground state and band-edge search, including its r²SCAN start (20 atoms, 36 k-points, spin-polarised): 53 min on 16 vCPUs (AMD EPYC)."]}}